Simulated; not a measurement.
{"material": "Ta on diamond(001)", "family": "contacts to diamond", "design": {"semiconductor": "diamond", "face": "(001)", "contact": "Ta", "termination": null}, "name": "Ta on diamond(001)", "semiconductor": "diamond", "semiconductor_face": "(001)", "contact": "Ta", "contact_structure": "bcc", "contact_space_group": "Im-3m", "spin": "none, so any magnetic order is left out", "terminating_element": null, "segregated_element": null, "method": "Periodic cells of alternating semiconductor and contact, each with two interfaces and its own orientation of the contact, which takes the strain. The learned potential PET-MAD chose each cell's endings and arrangement. Our DFT code then relaxed all but the semiconductor's middle in r²SCAN (PAW, 480 eV). A barrier joins r²SCAN's Fermi level to the bulk's HSE06 band edges through the electrostatic potential in that middle, with spin–orbit coupling in the valence edge. It and the interface energy are means of the cell's two interfaces. The interface energy is against the bulk semiconductor and the strained contact, whose strain energy is the learned potential's, at the chemical potentials given, which are in the middle of any range that is left free, and against the pure element for any added atoms. That with no reservoir has each cell at the potentials that favour it least, of those that the two crystals allow. A relaxation has settled once its forces are under 0.12 eV/Å and the next step promises under 0.03 eV, or once they are under 0.35 eV/Å and two steps have gained under 0.03 eV.", "check_against_measurements": {"summary": "This method failed its comparison with measurements on such contacts. Against published hole barriers of 38 contacts on bare or terminated diamond, it was 0.62 eV off (root mean square), and 0.31 eV too high on average. The difference between two contacts or terminations was 0.66 eV off, which ties with the 0.67 eV of predicting none. Compounds and interface energies are unchecked. That comparison came before terminated faces were made to keep their order, and a rerun of most of those cases was no better. The calculated gap is 5.30 eV, against a measured 5.47 (as quoted by Baumann and Nemanich, Journal of Applied Physics 83, 2072, 1998). So these values are this method's, and aren't known to be a real contact's.", "properties": {}}, "notes": ["every interface is clean and at 0 K; the search lets the outer 3 to 4 Å of each crystal mix, which for a reactive metal can take up most or all of the contact, as that may be only 11 Å thick", "the search is short and can miss the lowest arrangement, and the barriers have no image lowering or band bending", "the k-mesh is shifted to leave out the zone's centre, so states at a band's very edge aren't sampled; a negative barrier means that the Fermi level lies in the band, and its size is rough", "VASP supplied the band edges' small steps from the k-mesh to the true extrema, and the spin–orbit shift"], "caution": "Some of these results are doubtful; see the notes after them.", "electron_barrier_eV": 4.0, "hole_barrier_eV": 1.29, "hse06_band_gap_eV": 5.3, "interface_energy_J_per_m2": 3.35, "interface_energy_with_no_reservoir_J_per_m2": 3.35, "values_are": "means over the cells", "cells_without_a_result": 0, "barrier_standard_error_eV": 0.12, "barrier_standard_error_is": "from these cells' scatter", "chemical_potentials_against_the_elements_eV": {"C": 0.0, "Ta": 0.0}, "cells": [{"contact_face": "(100)", "contact_strains_percent": [2.2, 2.2], "area_angstrom2": 57.1, "formula": "C172Ta40", "electron_barrier_eV": 4.27, "hole_barrier_eV": 1.03, "interface_energy_J_per_m2": 3.27, "rough_electron_barriers_at_the_semiconductors_upper_and_lower_faces_from_the_field_in_its_middle_eV": [4.2, 4.33], "k_mesh": [4, 4, 1], "largest_force_eV_per_angstrom": 0.267, "relaxation_settled": true, "thickest_mixed_layer_angstrom": 1.7, "contact_atoms": 40, "contact_atoms_over_3.6_angstrom_from_the_semiconductors": 19, "structure_from_the_learned_potential": {"lattice_angstrom": [[7.553, 0.0, 0.0], [0.0, 7.553, 0.0], [-2.606, -0.103, 30.257]], "species": ["Ta", "Ta", "Ta", "Ta", "Ta", "Ta", "Ta", "Ta", "Ta", "Ta", "C", "Ta", "Ta", "Ta", "Ta", "Ta", "C", "C", "C", "C", "C", "C", "C", "C", "C", "C", "C", "C", "C", "C", "C", "C", "C", "C", "C", "C", "C", "C", "C", "C", "C", "C", "C", "C", "C", "C", "C", "C", "C", "C", "C", "C", "C", "C", "C", "C", "C", "C", "C", "C", "C", "C", "C", "C", "C", "C", "C", "C", "C", "C", "C", "C", "C", "C", "C", "C", "C", "C", "C", "C", "C", "C", "C", "C", "C", "C", "C", "C", "C", "C", "C", "C", "C", "C", "C", "C", "C", "C", "C", "C", "C", "C", "C", "C", "C", "C", "C", "C", "C", "C", "C", "C", "C", "C", "C", "C", "C", "C", "C", "C", "C", "C", "C", "C", "C", "C", "C", "C", "C", "C", "C", "C", "C", "C", "C", "C", "C", "C", "C", "C", "C", "C", "C", "C", "C", "C", "C", "C", "C", "C", "C", "C", "C", "C", "C", "C", "C", "C", "C", "C", "C", "C", "C", "C", "C", "C", "C", "C", "C", "C", "C", "C", "C", "C", "C", "C", "C", "C", "C", "C", "C", "C", "C", "C", "C", "C", "C", "Ta", "Ta", "Ta", "Ta", "Ta", "Ta", "Ta", "Ta", "Ta", "Ta", "Ta", "Ta", "Ta", "Ta", "Ta", "Ta", "Ta", "Ta", "Ta", "Ta", "Ta", "Ta", "Ta", "Ta", "Ta"], "cartesian_positions_angstrom": [[2.66, 2.595, -12.411], [7.112, 1.066, -12.426], [4.059, 7.221, -12.344], [5.661, 4.138, -12.198], [0.968, 5.558, -12.164], [0.364, 3.031, -10.784], [4.962, 1.828, -10.66], [1.883, 0.277, -10.731], [3.311, 4.989, -10.767], [6.208, 6.714, -10.674], [7.055, 4.864, -10.505], [2.633, 2.715, -9.371], [5.509, 4.36, -9.039], [1.004, 5.447, -8.964], [7.45, 0.88, -8.862], [4.067, 7.19, -8.811], [3.159, 4.981, -8.563], [1.89, 7.516, -8.531], [6.286, 2.556, -8.03], [1.191, 2.604, -7.97], [3.888, 2.385, -7.938], [2.528, 5.032, -7.236], [2.52, 7.545, -7.208], [7.514, 2.562, -7.142], [2.527, 2.506, -7.126], [5.081, 2.491, -7.12], [7.127, 5.038, -7.097], [5.457, 7.564, -7.037], [5.49, 5.042, -7.006], [7.075, 7.541, -6.984], [2.53, 6.286, -6.327], [2.52, 3.803, -6.292], [2.513, 1.224, -6.285], [7.448, 6.292, -6.233], [7.487, 3.804, -6.23], [5.133, 6.292, -6.212], [7.507, 1.255, -6.199], [5.084, 3.782, -6.21], [5.11, 1.248, -6.199], [3.8, 6.297, -5.399], [1.24, 6.285, -5.41], [1.245, 3.801, -5.385], [3.791, 1.238, -5.375], [1.254, 1.234, -5.369], [3.79, 3.797, -5.376], [6.291, 3.738, -5.29], [6.294, 1.296, -5.267], [6.298, 6.284, -5.24], [1.256, 5.039, -4.476], [3.779, -0.008, -4.471], [3.784, 2.516, -4.472], [1.255, -0.015, -4.477], [3.779, 5.049, -4.476], [1.249, 2.52, -4.48], [6.288, 5.022, -4.413], [6.302, 7.551, -4.407], [6.304, 2.521, -4.4], [0.0, 0.0, -3.561], [0.0, 2.518, -3.561], [0.0, 5.036, -3.561], [2.518, 0.0, -3.561], [2.518, 2.518, -3.561], [2.518, 5.036, -3.561], [5.036, 0.0, -3.561], [5.036, 2.518, -3.561], [5.036, 5.036, -3.561], [0.0, 1.259, -2.67], [0.0, 3.777, -2.67], [0.0, 6.294, -2.67], [2.518, 1.259, -2.67], [2.518, 3.777, -2.67], [2.518, 6.294, -2.67], [5.036, 1.259, -2.67], [5.036, 3.777, -2.67], [5.036, 6.294, -2.67], [1.259, 6.294, -1.78], [1.259, 1.259, -1.78], [1.259, 3.777, -1.78], [3.777, 6.294, -1.78], [3.777, 1.259, -1.78], [3.777, 3.777, -1.78], [6.294, 6.294, -1.78], [6.294, 1.259, -1.78], [6.294, 3.777, -1.78], [1.259, 7.553, -0.89], [1.259, 2.518, -0.89], [1.259, 5.036, -0.89], [3.777, 7.553, -0.89], [3.777, 2.518, -0.89], [3.777, 5.036, -0.89], [6.294, 7.553, -0.89], [6.294, 2.518, -0.89], [6.294, 5.036, -0.89], [2.518, 5.036, 0.0], [2.518, 0.0, 0.0], [2.518, 2.518, 0.0], [5.036, 5.036, 0.0], [5.036, 0.0, 0.0], [5.036, 2.518, 0.0], [7.553, 5.036, 0.0], [7.553, 0.0, 0.0], [7.553, 2.518, 0.0], [2.518, 6.294, 0.89], [2.518, 1.259, 0.89], [2.518, 3.777, 0.89], [5.036, 6.294, 0.89], [5.036, 1.259, 0.89], [5.036, 3.777, 0.89], [7.553, 6.294, 0.89], [7.553, 1.259, 0.89], [7.553, 3.777, 0.89], [3.777, 3.777, 1.78], [3.777, 6.294, 1.78], [3.777, 1.259, 1.78], [6.294, 3.777, 1.78], [6.294, 6.294, 1.78], [6.294, 1.259, 1.78], [1.259, 3.777, 1.78], [1.259, 6.294, 1.78], [1.259, 1.259, 1.78], [3.777, 5.036, 2.67], [3.777, 7.553, 2.67], [3.777, 2.518, 2.67], [6.294, 5.036, 2.67], [6.294, 7.553, 2.67], [6.294, 2.518, 2.67], [1.259, 5.036, 2.67], [1.259, 7.553, 2.67], [1.259, 2.518, 2.67], [5.036, 2.518, 3.561], [5.036, 5.036, 3.561], [5.036, 0.0, 3.561], [7.553, 2.518, 3.561], [7.553, 5.036, 3.561], [7.553, 0.0, 3.561], [2.518, 2.518, 3.561], [2.518, 5.036, 3.561], [2.518, 0.0, 3.561], [0.006, 1.266, 4.439], [-0.006, 3.773, 4.443], [-0.001, 6.287, 4.439], [2.52, 3.774, 4.45], [2.524, 6.282, 4.457], [2.52, 1.272, 4.459], [5.04, 6.298, 4.45], [5.022, 1.258, 4.45], [5.033, 3.772, 4.456], [6.303, 6.312, 5.329], [1.25, 3.797, 5.326], [1.252, 6.274, 5.32], [6.294, 1.242, 5.327], [1.251, 1.28, 5.336], [6.298, 3.762, 5.338], [3.787, 6.294, 5.353], [3.772, 3.776, 5.357], [3.78, 1.262, 5.363], [1.254, 7.516, 6.179], [6.302, 5.075, 6.182], [6.308, 2.44, 6.211], [1.23, 2.593, 6.202], [1.246, 5.038, 6.253], [6.31, 7.566, 6.247], [3.777, 0.013, 6.257], [3.786, 5.019, 6.259], [3.775, 2.527, 6.278], [5.082, 5.018, 7.109], [2.488, 0.016, 7.111], [5.092, 2.486, 7.154], [7.546, 2.52, 7.129], [0.051, 7.561, 7.122], [7.497, 5.04, 7.123], [2.447, 2.556, 7.143], [2.507, 5.063, 7.163], [5.051, 7.531, 7.157], [5.465, 3.77, 7.884], [2.089, 1.267, 7.872], [7.11, 3.763, 7.944], [0.438, 1.281, 7.952], [5.083, 6.24, 8.001], [2.472, 6.351, 8.0], [5.084, 1.199, 8.066], [2.465, 3.831, 8.053], [-0.007, 6.299, 8.091], [6.228, 6.24, 8.967], [1.325, 6.35, 8.963], [2.952, 3.878, 9.392], [4.516, 1.108, 9.388], [0.719, 4.468, 9.747], [6.783, 0.581, 9.763], [3.77, 6.303, 9.772], [2.235, 1.694, 9.922], [5.196, 3.282, 9.915], [1.438, 6.984, 11.399], [6.068, 5.564, 11.383], [4.529, 0.985, 11.546], [2.964, 4.035, 11.535], [-0.048, 2.527, 11.581], [3.755, 6.279, 13.041], [6.79, 0.214, 13.039], [0.704, 4.798, 13.053], [5.247, 3.309, 13.09], [2.237, 1.722, 13.064], [4.505, 0.979, 14.665], [1.482, 7.033, 14.691], [6.015, 5.53, 14.719], [2.99, 4.034, 14.691], [-0.023, 2.508, 14.708], [5.263, 3.255, 16.309], [2.251, 1.785, 16.274], [6.78, 0.198, 16.29], [3.741, 6.277, 16.315], [0.738, 4.787, 16.33]]}, "structure_relaxed_in_r2scan": {"lattice_angstrom": [[7.553, 0.0, 0.0], [0.0, 7.553, 0.0], [-2.586, -0.117, 30.18]], "species": ["Ta", "Ta", "Ta", "Ta", "Ta", "Ta", "Ta", "Ta", "Ta", "Ta", "C", "Ta", "Ta", "Ta", "Ta", "Ta", "C", "C", "C", "C", "C", "C", "C", "C", "C", "C", "C", "C", "C", "C", "C", "C", "C", "C", "C", "C", "C", "C", "C", "C", "C", "C", "C", "C", "C", "C", "C", "C", "C", "C", "C", "C", "C", "C", "C", "C", "C", "C", "C", "C", "C", "C", "C", "C", "C", "C", "C", "C", "C", "C", "C", "C", "C", "C", "C", "C", "C", "C", "C", "C", "C", "C", "C", "C", "C", "C", "C", "C", "C", "C", "C", "C", "C", "C", "C", "C", "C", "C", "C", "C", "C", "C", "C", "C", "C", "C", "C", "C", "C", "C", "C", "C", "C", "C", "C", "C", "C", "C", "C", "C", "C", "C", "C", "C", "C", "C", "C", "C", "C", "C", "C", "C", "C", "C", "C", "C", "C", "C", "C", "C", "C", "C", "C", "C", "C", "C", "C", "C", "C", "C", "C", "C", "C", "C", "C", "C", "C", "C", "C", "C", "C", "C", "C", "C", "C", "C", "C", "C", "C", "C", "C", "C", "C", "C", "C", "C", "C", "C", "C", "C", "C", "C", "C", "C", "C", "C", "C", "Ta", "Ta", "Ta", "Ta", "Ta", "Ta", "Ta", "Ta", "Ta", "Ta", "Ta", "Ta", "Ta", "Ta", "Ta", "Ta", "Ta", "Ta", "Ta", "Ta", "Ta", "Ta", "Ta", "Ta", "Ta"], "cartesian_positions_angstrom": [[2.612, 2.564, -12.418], [7.099, 1.059, -12.433], [4.015, 7.168, -12.358], [5.629, 4.14, -12.178], [0.928, 5.545, -12.178], [0.388, 3.004, -10.775], [4.918, 1.787, -10.728], [1.867, 0.263, -10.728], [3.285, 4.963, -10.801], [6.196, 6.73, -10.676], [7.061, 4.858, -10.54], [2.659, 2.757, -9.345], [5.554, 4.415, -9.038], [1.004, 5.43, -8.951], [7.398, 0.904, -8.826], [4.056, 7.238, -8.813], [3.197, 4.991, -8.564], [1.857, 7.506, -8.536], [6.275, 2.614, -8.03], [1.175, 2.639, -7.979], [3.898, 2.331, -7.924], [2.522, 5.03, -7.234], [2.522, 7.546, -7.203], [7.511, 2.596, -7.128], [2.508, 2.508, -7.115], [5.087, 2.486, -7.094], [7.128, 5.031, -7.088], [5.429, 7.566, -7.038], [5.469, 5.035, -7.015], [7.065, 7.53, -6.996], [2.523, 6.288, -6.338], [2.525, 3.805, -6.291], [2.497, 1.225, -6.29], [7.448, 6.289, -6.23], [7.494, 3.811, -6.21], [5.122, 6.29, -6.216], [7.5, 1.266, -6.218], [5.075, 3.774, -6.203], [5.097, 1.244, -6.191], [3.788, 6.292, -5.396], [1.238, 6.294, -5.406], [1.251, 3.803, -5.377], [3.777, 1.238, -5.375], [1.24, 1.243, -5.377], [3.782, 3.793, -5.367], [6.29, 3.747, -5.278], [6.292, 1.296, -5.273], [6.289, 6.293, -5.239], [1.256, 5.044, -4.477], [3.778, -0.005, -4.474], [3.778, 2.512, -4.472], [1.254, -0.003, -4.479], [3.778, 5.04, -4.473], [1.253, 2.522, -4.476], [6.292, 5.029, -4.409], [6.3, 7.563, -4.408], [6.299, 2.521, -4.403], [0.0, 0.0, -3.561], [0.0, 2.518, -3.561], [0.0, 5.036, -3.561], [2.518, 0.0, -3.561], [2.518, 2.518, -3.561], [2.518, 5.036, -3.561], [5.036, 0.0, -3.561], [5.036, 2.518, -3.561], [5.036, 5.036, -3.561], [0.0, 1.259, -2.67], [0.0, 3.777, -2.67], [0.0, 6.294, -2.67], [2.518, 1.259, -2.67], [2.518, 3.777, -2.67], [2.518, 6.294, -2.67], [5.036, 1.259, -2.67], [5.036, 3.777, -2.67], [5.036, 6.294, -2.67], [1.259, 6.294, -1.78], [1.259, 1.259, -1.78], [1.259, 3.777, -1.78], [3.777, 6.294, -1.78], [3.777, 1.259, -1.78], [3.777, 3.777, -1.78], [6.294, 6.294, -1.78], [6.294, 1.259, -1.78], [6.294, 3.777, -1.78], [1.259, 7.553, -0.89], [1.259, 2.518, -0.89], [1.259, 5.036, -0.89], [3.777, 7.553, -0.89], [3.777, 2.518, -0.89], [3.777, 5.036, -0.89], [6.294, 7.553, -0.89], [6.294, 2.518, -0.89], [6.294, 5.036, -0.89], [2.518, 5.036, 0.0], [2.518, 0.0, 0.0], [2.518, 2.518, 0.0], [5.036, 5.036, 0.0], [5.036, 0.0, 0.0], [5.036, 2.518, 0.0], [7.553, 5.036, 0.0], [7.553, 0.0, 0.0], [7.553, 2.518, 0.0], [2.518, 6.294, 0.89], [2.518, 1.259, 0.89], [2.518, 3.777, 0.89], [5.036, 6.294, 0.89], [5.036, 1.259, 0.89], [5.036, 3.777, 0.89], [7.553, 6.294, 0.89], [7.553, 1.259, 0.89], [7.553, 3.777, 0.89], [3.777, 3.777, 1.78], [3.777, 6.294, 1.78], [3.777, 1.259, 1.78], [6.294, 3.777, 1.78], [6.294, 6.294, 1.78], [6.294, 1.259, 1.78], [1.259, 3.777, 1.78], [1.259, 6.294, 1.78], [1.259, 1.259, 1.78], [3.777, 5.036, 2.67], [3.777, 7.553, 2.67], [3.777, 2.518, 2.67], [6.294, 5.036, 2.67], [6.294, 7.553, 2.67], [6.294, 2.518, 2.67], [1.259, 5.036, 2.67], [1.259, 7.553, 2.67], [1.259, 2.518, 2.67], [5.036, 2.518, 3.561], [5.036, 5.036, 3.561], [5.036, 0.0, 3.561], [7.553, 2.518, 3.561], [7.553, 5.036, 3.561], [7.553, 0.0, 3.561], [2.518, 2.518, 3.561], [2.518, 5.036, 3.561], [2.518, 0.0, 3.561], [0.002, 1.255, 4.439], [-0.0, 3.78, 4.439], [0.002, 6.294, 4.436], [2.52, 3.779, 4.453], [2.524, 6.286, 4.452], [2.518, 1.263, 4.458], [5.037, 6.303, 4.453], [5.035, 1.255, 4.456], [5.034, 3.773, 4.46], [6.306, 6.31, 5.327], [1.25, 3.798, 5.324], [1.255, 6.281, 5.322], [6.302, 1.243, 5.332], [1.248, 1.267, 5.332], [6.302, 3.765, 5.335], [3.782, 6.293, 5.364], [3.776, 3.772, 5.368], [3.781, 1.258, 5.367], [1.254, 7.514, 6.184], [6.298, 5.077, 6.181], [6.308, 2.446, 6.22], [1.233, 2.581, 6.194], [1.241, 5.034, 6.24], [6.313, 7.56, 6.249], [3.777, 0.008, 6.264], [3.786, 5.022, 6.262], [3.779, 2.513, 6.281], [5.08, 5.03, 7.118], [2.478, 0.012, 7.112], [5.087, 2.484, 7.174], [7.552, 2.517, 7.127], [0.053, 7.56, 7.136], [7.509, 5.042, 7.126], [2.453, 2.55, 7.122], [2.496, 5.058, 7.161], [5.062, 7.528, 7.164], [5.494, 3.783, 7.888], [2.102, 1.28, 7.866], [7.132, 3.762, 7.926], [0.411, 1.282, 7.962], [5.089, 6.244, 8.013], [2.452, 6.343, 8.008], [5.092, 1.184, 8.095], [2.483, 3.801, 7.999], [0.002, 6.314, 8.099], [6.226, 6.213, 9.01], [1.316, 6.424, 9.031], [2.742, 3.752, 9.378], [4.39, 1.007, 9.386], [0.587, 4.499, 9.727], [6.692, 0.603, 9.757], [3.726, 6.372, 9.755], [2.01, 1.59, 9.901], [4.984, 3.128, 9.81], [1.381, 6.946, 11.396], [5.951, 5.506, 11.347], [4.396, 1.007, 11.59], [2.889, 4.006, 11.495], [-0.202, 2.544, 11.59], [3.687, 6.258, 13.069], [6.685, 0.187, 13.043], [0.625, 4.791, 13.021], [5.135, 3.287, 13.093], [2.14, 1.716, 13.112], [4.445, 0.97, 14.653], [1.411, 6.997, 14.636], [5.944, 5.509, 14.657], [2.926, 4.008, 14.679], [-0.081, 2.492, 14.633], [5.248, 3.235, 16.264], [2.231, 1.744, 16.218], [6.747, 0.171, 16.242], [3.691, 6.24, 16.274], [0.68, 4.762, 16.272]]}}, {"contact_face": "(100)", "contact_strains_percent": [-3.6, -3.6], "area_angstrom2": 50.7, "formula": "C173Ta40", "electron_barrier_eV": 3.99, "hole_barrier_eV": 1.31, "interface_energy_J_per_m2": 3.22, "rough_electron_barriers_at_the_semiconductors_upper_and_lower_faces_from_the_field_in_its_middle_eV": [4.05, 3.93], "k_mesh": [4, 4, 1], "largest_force_eV_per_angstrom": 0.307, "relaxation_settled": true, "thickest_mixed_layer_angstrom": 0.1, "contact_atoms": 40, "contact_atoms_over_3.6_angstrom_from_the_semiconductors": 24, "structure_from_the_learned_potential": {"lattice_angstrom": [[5.035, 5.035, 0.0], [-5.035, 5.035, 0.0], [2.133, -1.263, 33.652]], "species": ["Ta", "Ta", "Ta", "Ta", "Ta", "Ta", "Ta", "Ta", "Ta", "Ta", "C", "C", "C", "C", "C", "C", "C", "C", "C", "C", "C", "C", "C", "C", "C", "C", "C", "C", "C", "C", "C", "C", "C", "C", "C", "C", "C", "C", "C", "C", "C", "C", "C", "C", "C", "C", "C", "C", "C", "C", "C", "C", "C", "C", "C", "C", "C", "C", "C", "C", "C", "C", "C", "C", "C", "C", "C", "C", "C", "C", "C", "C", "C", "C", "C", "C", "C", "C", "C", "C", "C", "C", "C", "C", "C", "C", "C", "C", "C", "C", "C", "C", "C", "C", "C", "C", "C", "C", "C", "C", "C", "C", "C", "C", "C", "C", "C", "C", "C", "C", "C", "C", "C", "C", "C", "C", "C", "C", "C", "C", "C", "C", "C", "C", "C", "C", "C", "C", "C", "C", "C", "C", "C", "C", "C", "C", "C", "C", "C", "C", "C", "C", "C", "C", "C", "C", "C", "C", "C", "C", "C", "C", "C", "C", "C", "C", "C", "C", "C", "C", "C", "C", "C", "C", "C", "C", "C", "C", "C", "C", "C", "C", "C", "C", "C", "C", "C", "C", "C", "C", "C", "C", "C", "Ta", "Ta", "Ta", "Ta", "Ta", "Ta", "Ta", "Ta", "Ta", "Ta", "Ta", "Ta", "Ta", "Ta", "Ta", "Ta", "Ta", "Ta", "Ta", "Ta", "Ta", "Ta", "Ta", "Ta", "Ta", "Ta", "Ta", "Ta", "Ta", "Ta"], "cartesian_positions_angstrom": [[0.532, 2.074, -11.608], [-2.597, 3.041, -11.597], [-0.58, 9.086, -11.545], [1.477, 5.087, -11.54], [-1.518, 6.044, -11.544], [-3.594, 5.034, -9.868], [3.562, 6.211, -9.781], [-0.549, 3.944, -9.748], [2.572, 2.947, -9.57], [0.324, 7.126, -9.555], [1.425, 5.118, -9.417], [0.666, 1.93, -9.337], [-0.736, 9.244, -9.289], [-1.527, 5.899, -9.236], [3.889, 4.961, -8.03], [1.296, 5.082, -8.022], [-1.313, 2.558, -8.011], [1.086, 2.411, -8.008], [-1.288, 5.076, -7.997], [1.286, 8.04, -7.833], [-3.732, 4.602, -7.799], [2.388, 2.49, -7.227], [2.554, 5.009, -7.18], [0.013, 5.07, -7.167], [-0.099, 2.53, -7.126], [-2.491, 2.591, -7.118], [0.014, 10.02, -7.07], [0.124, 7.624, -7.071], [-2.486, 4.97, -7.064], [2.48, 3.745, -6.288], [-2.519, 6.286, -6.289], [0.027, 6.34, -6.275], [2.53, 6.299, -6.262], [-0.006, 3.791, -6.228], [-0.01, 1.242, -6.212], [-0.07, 8.804, -6.175], [-2.461, 3.779, -6.135], [-1.254, 6.312, -5.378], [1.255, 3.782, -5.363], [-3.77, 6.306, -5.352], [1.277, 6.298, -5.35], [3.769, 6.297, -5.337], [3.729, 3.757, -5.336], [-1.235, 3.783, -5.292], [1.256, 8.815, -5.303], [1.262, 5.037, -4.459], [1.264, 2.526, -4.459], [-1.269, 7.547, -4.457], [3.752, 5.032, -4.457], [1.26, 7.559, -4.436], [-1.248, 5.054, -4.446], [-1.248, 2.516, -4.43], [-3.776, 5.043, -4.44], [0.0, 0.0, -3.561], [0.0, 2.518, -3.561], [-2.518, 2.518, -3.561], [-2.518, 5.036, -3.561], [2.518, 2.518, -3.561], [2.518, 5.036, -3.561], [0.0, 5.036, -3.561], [0.0, 7.553, -3.561], [0.0, 1.259, -2.67], [0.0, 3.777, -2.67], [-2.518, 3.777, -2.67], [-2.518, 6.294, -2.67], [2.518, 3.777, -2.67], [2.518, 6.294, -2.67], [0.0, 6.294, -2.67], [0.0, 8.812, -2.67], [-3.777, 3.777, -1.78], [1.259, 1.259, -1.78], [-1.259, 1.259, -1.78], [-1.259, 3.777, -1.78], [-1.259, 6.294, -1.78], [3.777, 3.777, -1.78], [1.259, 3.777, -1.78], [1.259, 6.294, -1.78], [-3.777, 5.036, -0.89], [1.259, 2.518, -0.89], [-1.259, 2.518, -0.89], [-1.259, 5.036, -0.89], [-1.259, 7.553, -0.89], [3.777, 5.036, -0.89], [1.259, 5.036, -0.89], [1.259, 7.553, -0.89], [-2.518, 2.518, 0.0], [-2.518, 5.036, 0.0], [0.0, 0.0, 0.0], [0.0, 2.518, 0.0], [0.0, 5.036, 0.0], [0.0, 7.553, 0.0], [2.518, 2.518, 0.0], [2.518, 5.036, 0.0], [-2.518, 3.777, 0.89], [-2.518, 6.294, 0.89], [0.0, 1.259, 0.89], [0.0, 3.777, 0.89], [0.0, 6.294, 0.89], [0.0, 8.812, 0.89], [2.518, 3.777, 0.89], [2.518, 6.294, 0.89], [-1.259, 1.259, 1.78], [-1.259, 3.777, 1.78], [-3.777, 3.777, 1.78], [1.259, 1.259, 1.78], [1.259, 3.777, 1.78], [1.259, 6.294, 1.78], [-1.259, 6.294, 1.78], [3.777, 3.777, 1.78], [-1.259, 2.518, 2.67], [-1.259, 5.036, 2.67], [-3.777, 5.036, 2.67], [1.259, 2.518, 2.67], [1.259, 5.036, 2.67], [1.259, 7.553, 2.67], [-1.259, 7.553, 2.67], [3.777, 5.036, 2.67], [0.0, 0.0, 3.561], [0.0, 2.518, 3.561], [-2.518, 2.518, 3.561], [-2.518, 5.036, 3.561], [2.518, 2.518, 3.561], [2.518, 5.036, 3.561], [0.0, 5.036, 3.561], [0.0, 7.553, 3.561], [0.001, 6.296, 4.44], [-0.009, 8.811, 4.44], [-0.004, 3.777, 4.448], [-0.005, 1.258, 4.446], [-2.52, 6.299, 4.454], [-2.525, 3.782, 4.461], [2.514, 3.771, 4.452], [2.514, 6.29, 4.456], [1.244, 6.291, 5.34], [-1.25, 3.784, 5.339], [1.237, 8.812, 5.338], [-1.246, 6.291, 5.325], [-1.254, 8.806, 5.33], [-1.252, 1.254, 5.338], [1.244, 3.775, 5.339], [-3.792, 6.29, 5.337], [1.239, 5.033, 6.223], [-1.251, 2.522, 6.219], [-1.243, 7.539, 6.216], [3.784, 5.026, 6.213], [-3.798, 5.035, 6.224], [-1.249, 5.044, 6.223], [1.249, 2.506, 6.23], [1.25, 7.562, 6.225], [2.52, 5.034, 7.052], [-2.511, 7.531, 7.073], [-2.517, 5.037, 7.08], [-2.511, 2.531, 7.082], [-0.002, 7.556, 7.143], [-0.009, 5.041, 7.152], [-0.006, 2.519, 7.159], [5.018, 5.04, 7.157], [2.514, 6.296, 7.903], [2.526, 3.766, 7.891], [-2.511, 3.821, 7.96], [-2.529, 6.253, 7.961], [0.012, 6.302, 8.055], [-0.011, 8.813, 8.059], [0.002, 3.769, 8.074], [-0.038, 1.269, 8.082], [1.337, 6.286, 8.858], [1.362, 3.778, 8.852], [-3.723, 3.776, 8.89], [3.698, 3.774, 8.899], [3.654, 6.293, 8.93], [-3.746, 6.283, 8.925], [-1.294, 6.276, 8.932], [-1.318, 3.791, 8.983], [1.617, 7.537, 9.661], [1.669, 5.028, 9.68], [-1.69, 7.536, 9.707], [3.284, 5.041, 9.726], [1.718, 2.525, 9.716], [-1.762, 2.523, 9.78], [-3.732, 5.011, 9.801], [-1.275, 5.046, 9.836], [-4.346, 4.806, 11.134], [1.305, 2.698, 11.167], [0.435, 4.725, 11.486], [-0.579, 1.654, 11.518], [3.676, 3.762, 11.527], [-2.406, 5.816, 11.561], [1.668, 7.848, 11.742], [1.593, 2.805, 13.369], [-0.393, 6.799, 13.39], [2.551, 5.76, 13.403], [-1.403, 3.794, 13.436], [-4.458, 4.818, 13.44], [0.573, 4.786, 15.158], [-0.425, 1.77, 15.132], [3.609, 3.788, 15.149], [-2.441, 5.825, 15.127], [1.593, 7.82, 15.12], [-0.417, 6.819, 16.889], [-1.435, 3.793, 16.877], [2.593, 5.808, 16.885], [1.596, 2.786, 16.868], [-4.448, 4.808, 16.86], [3.612, 3.805, 18.614], [-2.432, 5.812, 18.63], [1.595, 7.836, 18.623], [0.584, 4.791, 18.619], [-0.421, 1.785, 18.615], [2.575, 5.809, 20.338], [1.606, 2.794, 20.37], [-4.448, 4.818, 20.37], [-0.4, 6.825, 20.337], [-1.43, 3.79, 20.389]]}, "structure_relaxed_in_r2scan": {"lattice_angstrom": [[5.035, 5.035, 0.0], [-5.035, 5.035, 0.0], [2.065, -1.341, 33.764]], "species": ["Ta", "Ta", "Ta", "Ta", "Ta", "Ta", "Ta", "Ta", "Ta", "Ta", "C", "C", "C", "C", "C", "C", "C", "C", "C", "C", "C", "C", "C", "C", "C", "C", "C", "C", "C", "C", "C", "C", "C", "C", "C", "C", "C", "C", "C", "C", "C", "C", "C", "C", "C", "C", "C", "C", "C", "C", "C", "C", "C", "C", "C", "C", "C", "C", "C", "C", "C", "C", "C", "C", "C", "C", "C", "C", "C", "C", "C", "C", "C", "C", "C", "C", "C", "C", "C", "C", "C", "C", "C", "C", "C", "C", "C", "C", "C", "C", "C", "C", "C", "C", "C", "C", "C", "C", "C", "C", "C", "C", "C", "C", "C", "C", "C", "C", "C", "C", "C", "C", "C", "C", "C", "C", "C", "C", "C", "C", "C", "C", "C", "C", "C", "C", "C", "C", "C", "C", "C", "C", "C", "C", "C", "C", "C", "C", "C", "C", "C", "C", "C", "C", "C", "C", "C", "C", "C", "C", "C", "C", "C", "C", "C", "C", "C", "C", "C", "C", "C", "C", "C", "C", "C", "C", "C", "C", "C", "C", "C", "C", "C", "C", "C", "C", "C", "C", "C", "C", "C", "C", "C", "Ta", "Ta", "Ta", "Ta", "Ta", "Ta", "Ta", "Ta", "Ta", "Ta", "Ta", "Ta", "Ta", "Ta", "Ta", "Ta", "Ta", "Ta", "Ta", "Ta", "Ta", "Ta", "Ta", "Ta", "Ta", "Ta", "Ta", "Ta", "Ta", "Ta"], "cartesian_positions_angstrom": [[0.658, 2.188, -11.653], [-2.498, 3.168, -11.652], [-0.487, 9.201, -11.619], [1.597, 5.186, -11.548], [-1.405, 6.165, -11.566], [-3.557, 5.221, -9.881], [3.673, 6.332, -9.795], [-0.503, 4.08, -9.737], [2.776, 2.981, -9.308], [0.469, 7.204, -9.76], [1.478, 5.187, -9.425], [0.743, 2.139, -9.382], [-0.654, 9.354, -9.391], [-1.384, 6.037, -9.175], [3.889, 4.984, -8.051], [1.32, 5.035, -8.031], [-1.295, 2.551, -8.009], [1.081, 2.479, -7.986], [-1.284, 5.099, -7.993], [1.274, 8.01, -7.829], [-3.733, 4.582, -7.859], [2.399, 2.504, -7.194], [2.557, 5.001, -7.179], [0.019, 5.057, -7.177], [-0.086, 2.531, -7.12], [-2.484, 2.571, -7.135], [0.027, 10.017, -7.103], [0.157, 7.623, -7.031], [-2.489, 4.974, -7.086], [2.487, 3.753, -6.263], [-2.535, 6.288, -6.284], [0.025, 6.33, -6.273], [2.533, 6.299, -6.269], [-0.007, 3.792, -6.226], [-0.0, 1.239, -6.232], [-0.066, 8.813, -6.179], [-2.463, 3.777, -6.153], [-1.259, 6.306, -5.38], [1.252, 3.78, -5.351], [-3.778, 6.292, -5.351], [1.278, 6.29, -5.356], [3.778, 6.283, -5.352], [3.74, 3.761, -5.336], [-1.234, 3.779, -5.307], [1.268, 8.811, -5.305], [1.261, 5.034, -4.459], [1.257, 2.516, -4.458], [-1.268, 7.548, -4.457], [3.759, 5.028, -4.452], [1.264, 7.549, -4.447], [-1.254, 5.045, -4.453], [-1.249, 2.511, -4.444], [-3.777, 5.037, -4.445], [0.0, 0.0, -3.561], [0.0, 2.518, -3.561], [-2.518, 2.518, -3.561], [-2.518, 5.036, -3.561], [2.518, 2.518, -3.561], [2.518, 5.036, -3.561], [0.0, 5.036, -3.561], [0.0, 7.553, -3.561], [0.0, 1.259, -2.67], [0.0, 3.777, -2.67], [-2.518, 3.777, -2.67], [-2.518, 6.294, -2.67], [2.518, 3.777, -2.67], [2.518, 6.294, -2.67], [0.0, 6.294, -2.67], [0.0, 8.812, -2.67], [-3.777, 3.777, -1.78], [1.259, 1.259, -1.78], [-1.259, 1.259, -1.78], [-1.259, 3.777, -1.78], [-1.259, 6.294, -1.78], [3.777, 3.777, -1.78], [1.259, 3.777, -1.78], [1.259, 6.294, -1.78], [-3.777, 5.036, -0.89], [1.259, 2.518, -0.89], [-1.259, 2.518, -0.89], [-1.259, 5.036, -0.89], [-1.259, 7.553, -0.89], [3.777, 5.036, -0.89], [1.259, 5.036, -0.89], [1.259, 7.553, -0.89], [-2.518, 2.518, 0.0], [-2.518, 5.036, 0.0], [0.0, 0.0, 0.0], [0.0, 2.518, 0.0], [0.0, 5.036, 0.0], [0.0, 7.553, 0.0], [2.518, 2.518, 0.0], [2.518, 5.036, 0.0], [-2.518, 3.777, 0.89], [-2.518, 6.294, 0.89], [0.0, 1.259, 0.89], [0.0, 3.777, 0.89], [0.0, 6.294, 0.89], [0.0, 8.812, 0.89], [2.518, 3.777, 0.89], [2.518, 6.294, 0.89], [-1.259, 1.259, 1.78], [-1.259, 3.777, 1.78], [-3.777, 3.777, 1.78], [1.259, 1.259, 1.78], [1.259, 3.777, 1.78], [1.259, 6.294, 1.78], [-1.259, 6.294, 1.78], [3.777, 3.777, 1.78], [-1.259, 2.518, 2.67], [-1.259, 5.036, 2.67], [-3.777, 5.036, 2.67], [1.259, 2.518, 2.67], [1.259, 5.036, 2.67], [1.259, 7.553, 2.67], [-1.259, 7.553, 2.67], [3.777, 5.036, 2.67], [0.0, 0.0, 3.561], [0.0, 2.518, 3.561], [-2.518, 2.518, 3.561], [-2.518, 5.036, 3.561], [2.518, 2.518, 3.561], [2.518, 5.036, 3.561], [0.0, 5.036, 3.561], [0.0, 7.553, 3.561], [0.0, 6.295, 4.444], [0.002, 8.811, 4.448], [0.001, 3.775, 4.446], [0.001, 1.26, 4.447], [-2.516, 6.292, 4.455], [-2.517, 3.778, 4.454], [2.517, 3.776, 4.455], [2.519, 6.295, 4.454], [1.248, 6.298, 5.341], [-1.246, 3.779, 5.342], [1.25, 8.817, 5.343], [-1.245, 6.293, 5.34], [-1.248, 8.811, 5.34], [-1.248, 1.263, 5.338], [1.247, 3.774, 5.343], [-3.786, 6.293, 5.344], [1.248, 5.034, 6.227], [-1.251, 2.523, 6.232], [-1.248, 7.545, 6.23], [3.789, 5.04, 6.221], [-3.793, 5.038, 6.237], [-1.25, 5.037, 6.233], [1.249, 2.51, 6.239], [1.25, 7.565, 6.233], [2.526, 5.038, 7.061], [-2.512, 7.536, 7.091], [-2.52, 5.035, 7.088], [-2.513, 2.536, 7.089], [-0.002, 7.547, 7.158], [-0.003, 5.036, 7.165], [-0.008, 2.527, 7.166], [5.023, 5.037, 7.171], [2.512, 6.298, 7.915], [2.523, 3.778, 7.912], [-2.509, 3.814, 7.969], [-2.519, 6.255, 7.972], [0.012, 6.302, 8.073], [-0.013, 8.804, 8.076], [0.008, 3.768, 8.09], [-0.026, 1.273, 8.087], [1.336, 6.298, 8.886], [1.356, 3.781, 8.865], [-3.719, 3.775, 8.905], [3.693, 3.777, 8.916], [3.662, 6.299, 8.922], [-3.741, 6.278, 8.944], [-1.29, 6.282, 8.93], [-1.309, 3.797, 8.98], [1.628, 7.55, 9.689], [1.652, 5.031, 9.708], [-1.698, 7.529, 9.728], [3.286, 5.049, 9.763], [1.713, 2.544, 9.719], [-1.716, 2.527, 9.779], [-3.731, 4.997, 9.804], [-1.302, 5.06, 9.823], [-4.282, 4.822, 11.154], [1.308, 2.763, 11.193], [0.494, 4.774, 11.571], [-0.532, 1.644, 11.453], [3.748, 3.762, 11.57], [-2.345, 5.908, 11.5], [1.741, 7.861, 11.781], [1.68, 2.818, 13.398], [-0.348, 6.847, 13.449], [2.624, 5.782, 13.45], [-1.338, 3.841, 13.488], [-4.387, 4.86, 13.463], [0.645, 4.812, 15.176], [-0.374, 1.799, 15.167], [3.672, 3.829, 15.179], [-2.38, 5.867, 15.184], [1.653, 7.855, 15.149], [-0.368, 6.874, 16.926], [-1.376, 3.83, 16.936], [2.642, 5.833, 16.921], [1.642, 2.821, 16.906], [-4.396, 4.856, 16.907], [3.645, 3.847, 18.689], [-2.381, 5.861, 18.693], [1.649, 7.887, 18.699], [0.648, 4.816, 18.69], [-0.381, 1.82, 18.7], [2.625, 5.838, 20.423], [1.649, 2.803, 20.469], [-4.398, 4.868, 20.427], [-0.356, 6.864, 20.408], [-1.375, 3.846, 20.435]]}}, {"contact_face": "(310)", "contact_strains_percent": [1.6, -3.6], "area_angstrom2": 50.7, "formula": "C151Ta36", "electron_barrier_eV": 4.06, "hole_barrier_eV": 1.24, "interface_energy_J_per_m2": 3.52, "rough_electron_barriers_at_the_semiconductors_upper_and_lower_faces_from_the_field_in_its_middle_eV": [3.68, 4.44], "k_mesh": [4, 4, 1], "largest_force_eV_per_angstrom": 0.297, "relaxation_settled": true, "thickest_mixed_layer_angstrom": 0.3, "contact_atoms": 36, "contact_atoms_over_3.6_angstrom_from_the_semiconductors": 19, "structure_from_the_learned_potential": {"lattice_angstrom": [[5.035, 5.035, 0.0], [-5.035, 5.035, 0.0], [-2.148, -2.581, 29.77]], "species": ["Ta", "Ta", "Ta", "Ta", "Ta", "Ta", "Ta", "Ta", "Ta", "C", "Ta", "Ta", "Ta", "C", "C", "C", "C", "C", "C", "C", "C", "C", "C", "C", "C", "C", "C", "C", "C", "C", "C", "C", "C", "C", "C", "C", "C", "C", "C", "C", "C", "C", "C", "C", "C", "C", "C", "C", "C", "C", "C", "C", "C", "C", "C", "C", "C", "C", "C", "C", "C", "C", "C", "C", "C", "C", "C", "C", "C", "C", "C", "C", "C", "C", "C", "C", "C", "C", "C", "C", "C", "C", "C", "C", "C", "C", "C", "C", "C", "C", "C", "C", "C", "C", "C", "C", "C", "C", "C", "C", "C", "C", "C", "C", "C", "C", "C", "C", "C", "C", "C", "C", "C", "C", "C", "C", "C", "C", "C", "C", "C", "C", "C", "C", "C", "C", "C", "C", "C", "C", "C", "C", "C", "C", "C", "C", "C", "C", "C", "C", "C", "C", "C", "C", "C", "C", "C", "C", "C", "C", "C", "C", "C", "C", "C", "C", "C", "C", "C", "C", "C", "C", "Ta", "Ta", "Ta", "C", "Ta", "Ta", "Ta", "Ta", "Ta", "Ta", "Ta", "Ta", "Ta", "Ta", "Ta", "Ta", "Ta", "Ta", "Ta", "Ta", "Ta", "Ta", "Ta", "Ta", "Ta"], "cartesian_positions_angstrom": [[1.679, 3.742, -12.138], [-1.564, 3.685, -12.103], [0.043, 8.809, -11.988], [-1.664, 6.775, -11.154], [0.147, 1.612, -11.124], [1.694, 6.86, -10.913], [3.149, 4.804, -9.959], [0.119, 4.727, -9.9], [-3.058, 4.62, -9.833], [-1.453, 6.067, -9.105], [-0.304, 7.947, -8.942], [-1.206, 2.439, -8.889], [1.666, 2.372, -8.776], [1.798, 7.637, -8.561], [1.302, 4.812, -8.073], [-1.305, 5.013, -8.048], [3.817, 5.101, -8.004], [-3.784, 5.172, -7.941], [0.017, 4.991, -7.2], [2.431, 7.556, -7.197], [2.525, 5.024, -7.19], [0.062, 2.493, -7.144], [-0.004, 0.046, -7.133], [-2.531, 5.016, -7.114], [-2.045, 7.573, -6.986], [-0.438, 7.555, -6.924], [2.471, 6.306, -6.302], [0.018, 3.737, -6.279], [-2.544, 3.749, -6.263], [0.012, 1.29, -6.231], [-0.034, 6.278, -6.234], [2.59, 3.793, -6.212], [-2.45, 6.287, -6.206], [-0.055, 8.833, -6.185], [1.241, 6.3, -5.363], [1.284, 3.761, -5.371], [-1.262, 3.754, -5.363], [-1.277, 1.275, -5.366], [-3.75, 6.31, -5.352], [1.235, 8.809, -5.358], [-1.25, 6.237, -5.293], [3.774, 3.841, -5.262], [1.262, 5.023, -4.475], [1.265, 2.52, -4.457], [-1.261, 2.514, -4.465], [-3.769, 5.041, -4.461], [1.255, 7.562, -4.462], [-1.264, 5.011, -4.443], [-1.258, 7.55, -4.428], [3.771, 5.07, -4.431], [0.0, 0.0, -3.561], [0.0, 2.518, -3.561], [-2.518, 2.518, -3.561], [-2.518, 5.036, -3.561], [2.518, 2.518, -3.561], [2.518, 5.036, -3.561], [0.0, 5.036, -3.561], [0.0, 7.553, -3.561], [0.0, 1.259, -2.67], [0.0, 3.777, -2.67], [-2.518, 3.777, -2.67], [-2.518, 6.294, -2.67], [2.518, 3.777, -2.67], [2.518, 6.294, -2.67], [0.0, 6.294, -2.67], [0.0, 8.812, -2.67], [-3.777, 3.777, -1.78], [1.259, 1.259, -1.78], [-1.259, 1.259, -1.78], [-1.259, 3.777, -1.78], [-1.259, 6.294, -1.78], [3.777, 3.777, -1.78], [1.259, 3.777, -1.78], [1.259, 6.294, -1.78], [-3.777, 5.036, -0.89], [1.259, 2.518, -0.89], [-1.259, 2.518, -0.89], [-1.259, 5.036, -0.89], [-1.259, 7.553, -0.89], [3.777, 5.036, -0.89], [1.259, 5.036, -0.89], [1.259, 7.553, -0.89], [-2.518, 2.518, 0.0], [-2.518, 5.036, 0.0], [0.0, 0.0, 0.0], [0.0, 2.518, 0.0], [0.0, 5.036, 0.0], [0.0, 7.553, 0.0], [2.518, 2.518, 0.0], [2.518, 5.036, 0.0], [-2.518, 3.777, 0.89], [-2.518, 6.294, 0.89], [0.0, 1.259, 0.89], [0.0, 3.777, 0.89], [0.0, 6.294, 0.89], [0.0, 8.812, 0.89], [2.518, 3.777, 0.89], [2.518, 6.294, 0.89], [-1.259, 1.259, 1.78], [-1.259, 3.777, 1.78], [-3.777, 3.777, 1.78], [1.259, 1.259, 1.78], [1.259, 3.777, 1.78], [1.259, 6.294, 1.78], [-1.259, 6.294, 1.78], [3.777, 3.777, 1.78], [-1.259, 2.518, 2.67], [-1.259, 5.036, 2.67], [-3.777, 5.036, 2.67], [1.259, 2.518, 2.67], [1.259, 5.036, 2.67], [1.259, 7.553, 2.67], [-1.259, 7.553, 2.67], [3.777, 5.036, 2.67], [0.0, 0.0, 3.561], [0.0, 2.518, 3.561], [-2.518, 2.518, 3.561], [-2.518, 5.036, 3.561], [2.518, 2.518, 3.561], [2.518, 5.036, 3.561], [0.0, 5.036, 3.561], [0.0, 7.553, 3.561], [-2.517, 3.793, 4.451], [2.518, 3.77, 4.443], [2.517, 6.287, 4.444], [0.005, 6.287, 4.449], [-0.001, 8.828, 4.449], [0.008, 3.763, 4.45], [-2.522, 6.297, 4.452], [-0.002, 1.262, 4.453], [1.267, 6.274, 5.313], [-3.779, 3.812, 5.324], [1.268, 3.75, 5.33], [1.257, 1.267, 5.34], [-1.265, 3.779, 5.35], [3.779, 3.787, 5.364], [-1.259, 6.303, 5.35], [3.773, 6.287, 5.362], [1.259, 7.567, 6.153], [1.261, 4.971, 6.175], [-3.77, 5.102, 6.226], [-1.224, 7.557, 6.237], [1.257, 2.506, 6.225], [-1.298, 2.522, 6.249], [-1.252, 5.036, 6.256], [3.778, 5.039, 6.293], [0.055, 5.014, 7.1], [0.084, 7.566, 7.1], [2.421, 7.559, 7.118], [-0.024, 2.517, 7.151], [-2.481, 7.546, 7.157], [2.472, 4.99, 7.161], [-2.542, 5.065, 7.176], [-4.991, 5.079, 7.179], [0.458, 6.249, 7.905], [2.021, 6.235, 7.924], [0.0, 3.804, 7.97], [-2.968, 3.807, 7.986], [0.454, 8.858, 7.987], [2.559, 3.748, 8.041], [-2.423, 6.303, 8.049], [-0.108, 1.3, 8.068], [-0.815, 7.504, 9.214], [1.263, 2.453, 9.34], [-1.836, 2.344, 9.326], [-0.374, 3.99, 9.345], [1.167, 5.508, 10.057], [4.708, 5.179, 10.082], [-2.138, 5.196, 10.097], [1.242, 8.257, 11.295], [2.874, 3.365, 11.456], [-0.37, 3.324, 11.477], [1.256, 1.211, 12.292], [2.965, 6.262, 12.278], [-0.479, 6.289, 12.311], [-2.123, 4.247, 13.427], [1.25, 4.29, 13.483], [-0.408, 9.27, 13.407], [-0.425, 2.214, 14.466], [-2.109, 7.234, 14.481], [1.262, 7.234, 14.462], [-3.78, 5.218, 15.569], [-0.428, 5.23, 15.589], [2.943, 5.212, 15.555], [-2.091, 3.202, 16.628], [1.221, 3.197, 16.646], [-0.396, 8.18, 16.589]]}, "structure_relaxed_in_r2scan": {"lattice_angstrom": [[5.035, 5.035, 0.0], [-5.035, 5.035, 0.0], [-2.145, -2.335, 29.727]], "species": ["Ta", "Ta", "Ta", "Ta", "Ta", "Ta", "Ta", "Ta", "Ta", "C", "Ta", "Ta", "Ta", "C", "C", "C", "C", "C", "C", "C", "C", "C", "C", "C", "C", "C", "C", "C", "C", "C", "C", "C", "C", "C", "C", "C", "C", "C", "C", "C", "C", "C", "C", "C", "C", "C", "C", "C", "C", "C", "C", "C", "C", "C", "C", "C", "C", "C", "C", "C", "C", "C", "C", "C", "C", "C", "C", "C", "C", "C", "C", "C", "C", "C", "C", "C", "C", "C", "C", "C", "C", "C", "C", "C", "C", "C", "C", "C", "C", "C", "C", "C", "C", "C", "C", "C", "C", "C", "C", "C", "C", "C", "C", "C", "C", "C", "C", "C", "C", "C", "C", "C", "C", "C", "C", "C", "C", "C", "C", "C", "C", "C", "C", "C", "C", "C", "C", "C", "C", "C", "C", "C", "C", "C", "C", "C", "C", "C", "C", "C", "C", "C", "C", "C", "C", "C", "C", "C", "C", "C", "C", "C", "C", "C", "C", "C", "C", "C", "C", "C", "C", "C", "Ta", "Ta", "Ta", "C", "Ta", "Ta", "Ta", "Ta", "Ta", "Ta", "Ta", "Ta", "Ta", "Ta", "Ta", "Ta", "Ta", "Ta", "Ta", "Ta", "Ta", "Ta", "Ta", "Ta", "Ta"], "cartesian_positions_angstrom": [[1.699, 3.812, -12.138], [-1.57, 3.746, -12.055], [0.134, 8.832, -12.026], [-1.632, 6.84, -11.172], [0.193, 1.674, -11.139], [1.702, 6.929, -10.821], [3.224, 4.899, -10.04], [0.166, 4.789, -9.895], [-3.021, 4.669, -9.794], [-1.447, 6.105, -9.105], [-0.357, 7.975, -8.86], [-1.198, 2.525, -8.932], [1.691, 2.441, -8.838], [1.792, 7.665, -8.58], [1.291, 4.823, -8.059], [-1.299, 5.01, -8.057], [3.816, 5.099, -8.029], [-3.784, 5.181, -7.945], [0.012, 5.004, -7.186], [2.44, 7.567, -7.199], [2.535, 5.021, -7.192], [0.041, 2.502, -7.141], [-0.002, 0.048, -7.138], [-2.53, 5.033, -7.121], [-2.062, 7.578, -7.001], [-0.423, 7.536, -6.896], [2.482, 6.305, -6.314], [0.01, 3.749, -6.281], [-2.543, 3.761, -6.276], [0.004, 1.291, -6.24], [-0.035, 6.261, -6.214], [2.581, 3.795, -6.214], [-2.442, 6.292, -6.211], [-0.041, 8.826, -6.187], [1.248, 6.298, -5.371], [1.276, 3.77, -5.366], [-1.265, 3.755, -5.366], [-1.274, 1.278, -5.362], [-3.757, 6.307, -5.359], [1.244, 8.804, -5.357], [-1.25, 6.228, -5.278], [3.776, 3.841, -5.279], [1.263, 5.036, -4.469], [1.264, 2.517, -4.462], [-1.266, 2.518, -4.465], [-3.772, 5.036, -4.462], [1.257, 7.553, -4.462], [-1.261, 5.002, -4.432], [-1.256, 7.554, -4.429], [3.771, 5.064, -4.431], [0.0, 0.0, -3.561], [0.0, 2.518, -3.561], [-2.518, 2.518, -3.561], [-2.518, 5.036, -3.561], [2.518, 2.518, -3.561], [2.518, 5.036, -3.561], [0.0, 5.036, -3.561], [0.0, 7.553, -3.561], [0.0, 1.259, -2.67], [0.0, 3.777, -2.67], [-2.518, 3.777, -2.67], [-2.518, 6.294, -2.67], [2.518, 3.777, -2.67], [2.518, 6.294, -2.67], [0.0, 6.294, -2.67], [0.0, 8.812, -2.67], [-3.777, 3.777, -1.78], [1.259, 1.259, -1.78], [-1.259, 1.259, -1.78], [-1.259, 3.777, -1.78], [-1.259, 6.294, -1.78], [3.777, 3.777, -1.78], [1.259, 3.777, -1.78], [1.259, 6.294, -1.78], [-3.777, 5.036, -0.89], [1.259, 2.518, -0.89], [-1.259, 2.518, -0.89], [-1.259, 5.036, -0.89], [-1.259, 7.553, -0.89], [3.777, 5.036, -0.89], [1.259, 5.036, -0.89], [1.259, 7.553, -0.89], [-2.518, 2.518, 0.0], [-2.518, 5.036, 0.0], [0.0, 0.0, 0.0], [0.0, 2.518, 0.0], [0.0, 5.036, 0.0], [0.0, 7.553, 0.0], [2.518, 2.518, 0.0], [2.518, 5.036, 0.0], [-2.518, 3.777, 0.89], [-2.518, 6.294, 0.89], [0.0, 1.259, 0.89], [0.0, 3.777, 0.89], [0.0, 6.294, 0.89], [0.0, 8.812, 0.89], [2.518, 3.777, 0.89], [2.518, 6.294, 0.89], [-1.259, 1.259, 1.78], [-1.259, 3.777, 1.78], [-3.777, 3.777, 1.78], [1.259, 1.259, 1.78], [1.259, 3.777, 1.78], [1.259, 6.294, 1.78], [-1.259, 6.294, 1.78], [3.777, 3.777, 1.78], [-1.259, 2.518, 2.67], [-1.259, 5.036, 2.67], [-3.777, 5.036, 2.67], [1.259, 2.518, 2.67], [1.259, 5.036, 2.67], [1.259, 7.553, 2.67], [-1.259, 7.553, 2.67], [3.777, 5.036, 2.67], [0.0, 0.0, 3.561], [0.0, 2.518, 3.561], [-2.518, 2.518, 3.561], [-2.518, 5.036, 3.561], [2.518, 2.518, 3.561], [2.518, 5.036, 3.561], [0.0, 5.036, 3.561], [0.0, 7.553, 3.561], [-2.512, 3.79, 4.447], [2.517, 3.768, 4.452], [2.527, 6.286, 4.447], [0.002, 6.284, 4.447], [-0.007, 8.825, 4.45], [-0.01, 3.766, 4.451], [-2.509, 6.301, 4.453], [-0.004, 1.263, 4.458], [1.27, 6.279, 5.308], [-3.776, 3.813, 5.314], [1.254, 3.75, 5.327], [1.261, 1.275, 5.334], [-1.269, 3.774, 5.362], [3.776, 3.78, 5.362], [-1.251, 6.295, 5.359], [3.771, 6.283, 5.372], [1.262, 7.572, 6.139], [1.268, 4.976, 6.178], [-3.777, 5.106, 6.225], [-1.226, 7.556, 6.245], [1.257, 2.505, 6.231], [-1.297, 2.515, 6.256], [-1.262, 5.032, 6.264], [3.771, 5.025, 6.298], [0.049, 5.024, 7.099], [0.098, 7.564, 7.084], [2.417, 7.56, 7.103], [-0.034, 2.52, 7.165], [-2.488, 7.541, 7.155], [2.469, 4.977, 7.168], [-2.542, 5.059, 7.175], [-5.005, 5.077, 7.181], [0.458, 6.254, 7.895], [2.023, 6.224, 7.926], [-0.017, 3.824, 7.982], [-2.979, 3.803, 7.982], [0.453, 8.861, 7.98], [2.555, 3.729, 8.067], [-2.417, 6.291, 8.067], [-0.127, 1.287, 8.094], [-0.817, 7.528, 9.205], [1.255, 2.447, 9.337], [-1.836, 2.359, 9.322], [-0.376, 3.994, 9.36], [1.106, 5.526, 10.004], [4.739, 5.173, 10.101], [-2.112, 5.225, 10.08], [1.298, 8.236, 11.287], [2.897, 3.355, 11.447], [-0.349, 3.31, 11.485], [1.314, 1.242, 12.31], [2.961, 6.293, 12.269], [-0.432, 6.34, 12.283], [-2.102, 4.356, 13.403], [1.283, 4.384, 13.436], [-0.36, 9.389, 13.382], [-0.401, 2.378, 14.445], [-2.036, 7.39, 14.439], [1.281, 7.382, 14.448], [-3.735, 5.417, 15.535], [-0.386, 5.427, 15.536], [2.97, 5.424, 15.536], [-2.06, 3.471, 16.582], [1.282, 3.428, 16.608], [-0.362, 8.427, 16.561]]}}, {"contact_face": "(110)", "contact_strains_percent": [-1.0, -6.7], "area_angstrom2": 57.1, "formula": "C198Ta48", "electron_barrier_eV": 3.7, "hole_barrier_eV": 1.59, "interface_energy_J_per_m2": 3.41, "k_mesh": [4, 4, 1], "largest_force_eV_per_angstrom": 0.259, "relaxation_settled": true, "thickest_mixed_layer_angstrom": 0.0, "contact_atoms": 48, "contact_atoms_over_3.6_angstrom_from_the_semiconductors": 32, "structure_from_the_learned_potential": {"lattice_angstrom": [[-7.553, 0.0, 0.0], [-2.518, -7.553, 0.0], [-2.514, 3.757, 34.288]], "species": ["Ta", "Ta", "Ta", "Ta", "Ta", "Ta", "Ta", "Ta", "Ta", "Ta", "Ta", "Ta", "Ta", "Ta", "Ta", "Ta", "C", "C", "C", "C", "C", "C", "C", "C", "C", "C", "C", "C", "C", "C", "C", "C", "C", "C", "C", "C", "C", "C", "C", "C", "C", "C", "C", "C", "C", "C", "C", "C", "C", "C", "C", "C", "C", "C", "C", "C", "C", "C", "C", "C", "C", "C", "C", "C", "C", "C", "C", "C", "C", "C", "C", "C", "C", "C", "C", "C", "C", "C", "C", "C", "C", "C", "C", "C", "C", "C", "C", "C", "C", "C", "C", "C", "C", "C", "C", "C", "C", "C", "C", "C", "C", "C", "C", "C", "C", "C", "C", "C", "C", "C", "C", "C", "C", "C", "C", "C", "C", "C", "C", "C", "C", "C", "C", "C", "C", "C", "C", "C", "C", "C", "C", "C", "C", "C", "C", "C", "C", "C", "C", "C", "C", "C", "C", "C", "C", "C", "C", "C", "C", "C", "C", "C", "C", "C", "C", "C", "C", "C", "C", "C", "C", "C", "C", "C", "C", "C", "C", "C", "C", "C", "C", "C", "C", "C", "C", "C", "C", "C", "C", "C", "C", "C", "C", "C", "C", "C", "C", "C", "C", "C", "C", "C", "C", "C", "C", "C", "C", "C", "C", "C", "C", "C", "C", "C", "C", "C", "C", "C", "C", "C", "C", "C", "C", "C", "Ta", "Ta", "Ta", "Ta", "Ta", "Ta", "Ta", "Ta", "Ta", "Ta", "Ta", "Ta", "Ta", "Ta", "Ta", "Ta", "Ta", "Ta", "Ta", "Ta", "Ta", "Ta", "Ta", "Ta", "Ta", "Ta", "Ta", "Ta", "Ta", "Ta", "Ta", "Ta"], "cartesian_positions_angstrom": [[-2.515, -0.146, -13.947], [-5.026, -4.879, -13.948], [-2.517, -2.962, -13.926], [-5.022, -2.062, -13.927], [-7.522, -1.068, -13.896], [-2.484, -5.774, -13.898], [-7.571, -6.802, -13.899], [-7.571, -3.954, -13.896], [-6.308, -5.851, -11.58], [-3.756, -6.724, -11.574], [-1.258, -2.022, -11.558], [-6.278, -2.999, -11.556], [-3.784, -3.94, -11.535], [-3.754, -1.084, -11.532], [-6.289, -0.183, -11.342], [-8.803, -4.836, -11.338], [-2.489, -6.292, -9.868], [-7.583, -6.295, -9.868], [-5.037, -6.295, -9.848], [-2.483, -3.338, -9.699], [-5.06, -1.703, -9.691], [-2.504, -1.725, -9.671], [-5.041, -3.318, -9.67], [-7.56, -3.345, -9.672], [-7.546, -1.694, -9.67], [-3.768, -6.298, -9.001], [-6.304, -6.296, -9.0], [-8.813, -6.295, -8.987], [-3.772, -1.355, -8.885], [-3.766, -3.68, -8.884], [-6.298, -1.342, -8.858], [-1.25, -3.708, -8.855], [-1.257, -1.362, -8.852], [-6.29, -3.681, -8.855], [-3.774, -0.026, -8.066], [-6.3, -5.012, -8.058], [-3.776, -5.012, -8.072], [-1.25, -0.027, -8.066], [-6.298, -0.021, -8.039], [-8.81, -5.024, -8.033], [-3.782, -2.517, -7.894], [-1.254, -2.533, -7.872], [-6.291, -2.516, -7.872], [-2.51, -0.006, -7.16], [-5.033, -5.033, -7.156], [-2.522, -5.031, -7.15], [-10.078, -7.557, -7.142], [-5.033, -0.012, -7.152], [-7.55, -5.039, -7.141], [-5.034, -2.528, -7.031], [-2.519, -2.518, -7.04], [-7.549, -2.519, -7.027], [-5.032, -6.298, -6.256], [-2.515, -6.291, -6.254], [-7.558, -6.306, -6.252], [-7.545, -1.246, -6.195], [-5.036, -3.801, -6.2], [-2.525, -3.792, -6.206], [-7.558, -3.794, -6.202], [-5.023, -1.248, -6.201], [-2.514, -1.243, -6.209], [-6.297, -6.3, -5.36], [-3.77, -6.296, -5.358], [-8.812, -6.291, -5.349], [-6.299, -3.794, -5.325], [-1.265, -3.794, -5.325], [-3.769, -1.244, -5.32], [-6.282, -1.238, -5.318], [-1.257, -1.246, -5.323], [-3.78, -3.794, -5.322], [-6.291, -5.046, -4.45], [-8.811, -7.543, -4.442], [-6.294, -2.517, -4.447], [-1.26, -2.52, -4.446], [-8.812, -5.039, -4.443], [-3.778, -7.548, -4.447], [-6.295, -7.55, -4.446], [-3.776, -2.519, -4.445], [-3.779, -5.045, -4.449], [-2.518, -5.036, -3.561], [-2.518, -2.518, -3.561], [-7.553, -5.036, -3.561], [-7.553, -2.518, -3.561], [-7.553, 0.0, -3.561], [-5.036, -5.036, -3.561], [-5.036, -2.518, -3.561], [-5.036, 0.0, -3.561], [-2.518, 0.0, -3.561], [-2.518, -3.777, -2.67], [-2.518, -1.259, -2.67], [-7.553, -3.777, -2.67], [-7.553, -1.259, -2.67], [-2.518, -6.294, -2.67], [-5.036, -3.777, -2.67], [-5.036, -1.259, -2.67], [-7.553, -6.294, -2.67], [-5.036, -6.294, -2.67], [-8.812, -6.294, -1.78], [-1.259, -3.777, -1.78], [-6.294, -6.294, -1.78], [-6.294, -3.777, -1.78], [-6.294, -1.259, -1.78], [-3.777, -6.294, -1.78], [-3.777, -3.777, -1.78], [-3.777, -1.259, -1.78], [-1.259, -1.259, -1.78], [-8.812, -5.036, -0.89], [-1.259, -2.518, -0.89], [-6.294, -5.036, -0.89], [-6.294, -2.518, -0.89], [-6.294, 0.0, -0.89], [-3.777, -5.036, -0.89], [-3.777, -2.518, -0.89], [-3.777, 0.0, -0.89], [-1.259, 0.0, -0.89], [-7.553, -7.553, 0.0], [-7.553, -5.036, 0.0], [-5.036, -7.553, 0.0], [-5.036, -5.036, 0.0], [-5.036, -2.518, 0.0], [-2.518, -7.553, 0.0], [-2.518, -5.036, 0.0], [-2.518, -2.518, 0.0], [-7.553, -2.518, 0.0], [-7.553, -6.294, 0.89], [-7.553, -3.777, 0.89], [-5.036, -6.294, 0.89], [-5.036, -3.777, 0.89], [-5.036, -1.259, 0.89], [-2.518, -6.294, 0.89], [-2.518, -3.777, 0.89], [-2.518, -1.259, 0.89], [-7.553, -1.259, 0.89], [-3.777, -1.259, 1.78], [-6.294, -6.294, 1.78], [-1.259, -1.259, 1.78], [-3.777, -6.294, 1.78], [-3.777, -3.777, 1.78], [-6.294, -1.259, 1.78], [-8.812, -6.294, 1.78], [-8.812, -3.777, 1.78], [-6.294, -3.777, 1.78], [-6.294, -7.553, 2.67], [-6.294, -5.036, 2.67], [-3.777, -7.553, 2.67], [-3.777, -5.036, 2.67], [-3.777, -2.518, 2.67], [-8.812, -7.553, 2.67], [-8.812, -5.036, 2.67], [-1.259, -2.518, 2.67], [-6.294, -2.518, 2.67], [-2.518, -2.518, 3.561], [-2.518, 0.0, 3.561], [-7.553, -2.518, 3.561], [-2.518, -7.553, 3.561], [-2.518, -5.036, 3.561], [-5.036, -2.518, 3.561], [-7.553, -7.553, 3.561], [-7.553, -5.036, 3.561], [-5.036, -5.036, 3.561], [-2.508, -3.791, 4.441], [-5.036, -3.79, 4.439], [-5.043, -1.247, 4.437], [-2.52, -1.243, 4.437], [-7.555, -3.789, 4.443], [-7.56, -1.246, 4.438], [-7.553, -6.296, 4.47], [-5.033, -6.295, 4.472], [-2.52, -6.293, 4.471], [-3.771, -3.788, 5.316], [-3.783, -1.245, 5.31], [-8.809, -3.803, 5.335], [-6.302, -1.24, 5.322], [-1.26, -1.25, 5.324], [-6.295, -3.786, 5.329], [-3.772, -6.296, 5.379], [-6.297, -6.301, 5.373], [-8.814, -6.287, 5.376], [-3.78, -2.514, 6.144], [-1.26, -2.523, 6.157], [-6.298, -2.511, 6.16], [-3.783, -5.026, 6.264], [-3.778, -0.013, 6.262], [-3.779, -7.565, 6.275], [-8.819, -5.035, 6.294], [-6.286, -5.034, 6.266], [-6.297, 0.0, 6.27], [-5.032, -2.518, 6.983], [-2.524, -2.521, 6.988], [-7.557, -2.526, 7.009], [-2.527, -0.023, 7.157], [-5.032, -5.008, 7.168], [-2.538, -5.016, 7.183], [-7.543, -5.016, 7.185], [-7.551, -0.032, 7.189], [-5.034, -0.029, 7.172], [-5.036, -1.357, 7.971], [-2.517, -3.686, 7.974], [-5.028, -3.684, 7.975], [-2.526, -1.344, 7.971], [-7.552, -3.686, 8.002], [-7.556, -1.366, 8.002], [-5.036, -6.297, 8.1], [-7.547, -6.301, 8.114], [-2.525, -6.299, 8.115], [-3.78, -3.346, 8.79], [-3.772, -1.694, 8.788], [-1.269, -3.325, 8.79], [-6.283, -1.724, 8.791], [-1.292, -1.706, 8.814], [-6.268, -3.338, 8.814], [-8.814, -6.307, 8.963], [-6.267, -6.293, 8.983], [-3.806, -6.298, 8.982], [-2.508, -0.187, 10.46], [-5.02, -4.843, 10.458], [-7.553, -3.952, 10.654], [-7.525, -1.089, 10.654], [-5.027, -2.031, 10.677], [-2.492, -3.006, 10.677], [-2.524, -5.86, 10.697], [-7.527, -6.733, 10.698], [-3.74, -1.079, 13.015], [-3.791, -6.814, 13.015], [-6.257, -5.785, 13.016], [-3.79, -3.968, 13.017], [-6.289, -2.974, 13.044], [-1.241, -2.075, 13.046], [-8.797, -4.891, 13.067], [-6.286, -0.157, 13.069], [-5.018, -2.049, 15.475], [-7.539, -3.942, 15.483], [-7.537, -6.77, 15.479], [-2.51, -3.008, 15.475], [-2.509, -5.84, 15.478], [-7.543, -1.115, 15.483], [-5.022, -4.888, 15.473], [-2.507, -0.169, 15.472], [-6.279, -2.996, 17.932], [-8.803, -4.895, 17.926], [-6.28, -0.169, 17.927], [-3.766, -3.949, 17.936], [-3.769, -6.787, 17.934], [-1.25, -2.065, 17.93], [-6.278, -5.828, 17.934], [-3.763, -1.114, 17.936]]}, "structure_relaxed_in_r2scan": {"lattice_angstrom": [[-7.553, 0.0, 0.0], [-2.518, -7.553, 0.0], [-2.511, 3.773, 34.26]], "species": ["Ta", "Ta", "Ta", "Ta", "Ta", "Ta", "Ta", "Ta", "Ta", "Ta", "Ta", "Ta", "Ta", "Ta", "Ta", "Ta", "C", "C", "C", "C", "C", "C", "C", "C", "C", "C", "C", "C", "C", "C", "C", "C", "C", "C", "C", "C", "C", "C", "C", "C", "C", "C", "C", "C", "C", "C", "C", "C", "C", "C", "C", "C", "C", "C", "C", "C", "C", "C", "C", "C", "C", "C", "C", "C", "C", "C", "C", "C", "C", "C", "C", "C", "C", "C", "C", "C", "C", "C", "C", "C", "C", "C", "C", "C", "C", "C", "C", "C", "C", "C", "C", "C", "C", "C", "C", "C", "C", "C", "C", "C", "C", "C", "C", "C", "C", "C", "C", "C", "C", "C", "C", "C", "C", "C", "C", "C", "C", "C", "C", "C", "C", "C", "C", "C", "C", "C", "C", "C", "C", "C", "C", "C", "C", "C", "C", "C", "C", "C", "C", "C", "C", "C", "C", "C", "C", "C", "C", "C", "C", "C", "C", "C", "C", "C", "C", "C", "C", "C", "C", "C", "C", "C", "C", "C", "C", "C", "C", "C", "C", "C", "C", "C", "C", "C", "C", "C", "C", "C", "C", "C", "C", "C", "C", "C", "C", "C", "C", "C", "C", "C", "C", "C", "C", "C", "C", "C", "C", "C", "C", "C", "C", "C", "C", "C", "C", "C", "C", "C", "C", "C", "C", "C", "C", "C", "Ta", "Ta", "Ta", "Ta", "Ta", "Ta", "Ta", "Ta", "Ta", "Ta", "Ta", "Ta", "Ta", "Ta", "Ta", "Ta", "Ta", "Ta", "Ta", "Ta", "Ta", "Ta", "Ta", "Ta", "Ta", "Ta", "Ta", "Ta", "Ta", "Ta", "Ta", "Ta"], "cartesian_positions_angstrom": [[-2.512, -0.156, -13.988], [-5.039, -4.879, -13.988], [-2.532, -2.974, -13.946], [-5.019, -2.061, -13.946], [-7.518, -1.085, -13.915], [-2.494, -5.806, -13.929], [-7.574, -6.783, -13.928], [-7.586, -3.95, -13.914], [-6.308, -5.876, -11.607], [-3.761, -6.712, -11.607], [-1.255, -1.959, -11.588], [-6.296, -3.076, -11.589], [-3.817, -3.955, -11.592], [-3.734, -1.08, -11.592], [-6.28, -0.231, -11.241], [-8.825, -4.805, -11.241], [-2.466, -6.281, -9.876], [-7.604, -6.309, -9.876], [-5.035, -6.296, -9.869], [-2.499, -3.356, -9.713], [-5.055, -1.681, -9.714], [-2.506, -1.724, -9.706], [-5.048, -3.313, -9.707], [-7.56, -3.362, -9.7], [-7.546, -1.674, -9.7], [-3.768, -6.301, -9.02], [-6.302, -6.292, -9.021], [-8.812, -6.295, -8.962], [-3.773, -1.357, -8.89], [-3.782, -3.677, -8.89], [-6.297, -1.342, -8.86], [-1.255, -3.694, -8.86], [-1.257, -1.359, -8.877], [-6.297, -3.679, -8.876], [-3.773, -0.024, -8.085], [-6.296, -5.014, -8.084], [-3.776, -5.012, -8.091], [-1.255, -0.025, -8.081], [-6.301, -0.022, -8.041], [-8.812, -5.014, -8.042], [-3.774, -2.517, -7.901], [-1.257, -2.518, -7.889], [-6.296, -2.518, -7.889], [-2.514, 0.001, -7.17], [-5.035, -5.026, -7.175], [-2.523, -5.029, -7.16], [-10.075, -7.563, -7.151], [-5.034, -0.011, -7.163], [-7.549, -5.027, -7.158], [-5.032, -2.518, -7.051], [-2.518, -2.518, -7.046], [-7.553, -2.522, -7.042], [-5.037, -6.287, -6.272], [-2.52, -6.294, -6.264], [-7.55, -6.296, -6.271], [-7.555, -1.249, -6.209], [-5.032, -3.79, -6.215], [-2.521, -3.793, -6.213], [-7.556, -3.794, -6.207], [-5.03, -1.246, -6.214], [-2.52, -1.242, -6.219], [-6.297, -6.292, -5.365], [-3.778, -6.296, -5.364], [-8.809, -6.298, -5.362], [-6.294, -3.79, -5.333], [-1.264, -3.79, -5.325], [-3.776, -1.243, -5.331], [-6.292, -1.248, -5.331], [-1.261, -1.244, -5.333], [-3.775, -3.79, -5.329], [-6.293, -5.039, -4.453], [-8.812, -7.552, -4.451], [-6.293, -2.52, -4.448], [-1.26, -2.515, -4.448], [-8.812, -5.044, -4.452], [-3.778, -7.549, -4.452], [-6.293, -7.544, -4.452], [-3.777, -2.516, -4.448], [-3.778, -5.042, -4.453], [-2.518, -5.036, -3.561], [-2.518, -2.518, -3.561], [-7.553, -5.036, -3.561], [-7.553, -2.518, -3.561], [-7.553, 0.0, -3.561], [-5.036, -5.036, -3.561], [-5.036, -2.518, -3.561], [-5.036, 0.0, -3.561], [-2.518, 0.0, -3.561], [-2.518, -3.777, -2.67], [-2.518, -1.259, -2.67], [-7.553, -3.777, -2.67], [-7.553, -1.259, -2.67], [-2.518, -6.294, -2.67], [-5.036, -3.777, -2.67], [-5.036, -1.259, -2.67], [-7.553, -6.294, -2.67], [-5.036, -6.294, -2.67], [-8.812, -6.294, -1.78], [-1.259, -3.777, -1.78], [-6.294, -6.294, -1.78], [-6.294, -3.777, -1.78], [-6.294, -1.259, -1.78], [-3.777, -6.294, -1.78], [-3.777, -3.777, -1.78], [-3.777, -1.259, -1.78], [-1.259, -1.259, -1.78], [-8.812, -5.036, -0.89], [-1.259, -2.518, -0.89], [-6.294, -5.036, -0.89], [-6.294, -2.518, -0.89], [-6.294, 0.0, -0.89], [-3.777, -5.036, -0.89], [-3.777, -2.518, -0.89], [-3.777, 0.0, -0.89], [-1.259, 0.0, -0.89], [-7.553, -7.553, 0.0], [-7.553, -5.036, 0.0], [-5.036, -7.553, 0.0], [-5.036, -5.036, 0.0], [-5.036, -2.518, 0.0], [-2.518, -7.553, 0.0], [-2.518, -5.036, 0.0], [-2.518, -2.518, 0.0], [-7.553, -2.518, 0.0], [-7.553, -6.294, 0.89], [-7.553, -3.777, 0.89], [-5.036, -6.294, 0.89], [-5.036, -3.777, 0.89], [-5.036, -1.259, 0.89], [-2.518, -6.294, 0.89], [-2.518, -3.777, 0.89], [-2.518, -1.259, 0.89], [-7.553, -1.259, 0.89], [-3.777, -1.259, 1.78], [-6.294, -6.294, 1.78], [-1.259, -1.259, 1.78], [-3.777, -6.294, 1.78], [-3.777, -3.777, 1.78], [-6.294, -1.259, 1.78], [-8.812, -6.294, 1.78], [-8.812, -3.777, 1.78], [-6.294, -3.777, 1.78], [-6.294, -7.553, 2.67], [-6.294, -5.036, 2.67], [-3.777, -7.553, 2.67], [-3.777, -5.036, 2.67], [-3.777, -2.518, 2.67], [-8.812, -7.553, 2.67], [-8.812, -5.036, 2.67], [-1.259, -2.518, 2.67], [-6.294, -2.518, 2.67], [-2.518, -2.518, 3.561], [-2.518, 0.0, 3.561], [-7.553, -2.518, 3.561], [-2.518, -7.553, 3.561], [-2.518, -5.036, 3.561], [-5.036, -2.518, 3.561], [-7.553, -7.553, 3.561], [-7.553, -5.036, 3.561], [-5.036, -5.036, 3.561], [-2.519, -3.79, 4.442], [-5.034, -3.789, 4.441], [-5.036, -1.246, 4.441], [-2.518, -1.246, 4.441], [-7.555, -3.789, 4.442], [-7.553, -1.246, 4.441], [-7.555, -6.294, 4.472], [-5.036, -6.294, 4.471], [-2.516, -6.294, 4.471], [-3.774, -3.79, 5.324], [-3.779, -1.245, 5.321], [-8.813, -3.792, 5.328], [-6.295, -1.243, 5.326], [-1.255, -1.246, 5.322], [-6.298, -3.786, 5.322], [-3.772, -6.299, 5.373], [-6.299, -6.292, 5.374], [-8.812, -6.295, 5.382], [-3.775, -2.517, 6.157], [-1.257, -2.518, 6.16], [-6.297, -2.516, 6.16], [-3.773, -5.032, 6.264], [-3.779, -0.006, 6.264], [-3.775, -7.564, 6.27], [-8.811, -5.032, 6.282], [-6.297, -5.024, 6.267], [-6.294, -0.005, 6.283], [-5.035, -2.517, 7.0], [-2.517, -2.519, 7.002], [-7.554, -2.517, 7.014], [-2.521, -0.021, 7.152], [-5.033, -5.012, 7.15], [-2.519, -5.012, 7.19], [-7.552, -5.011, 7.198], [-7.554, -0.023, 7.198], [-5.032, -0.023, 7.191], [-5.034, -1.356, 7.987], [-2.52, -3.68, 7.988], [-5.032, -3.693, 7.97], [-2.521, -1.341, 7.97], [-7.558, -3.677, 8.001], [-7.549, -1.356, 8.002], [-5.036, -6.292, 8.072], [-7.545, -6.3, 8.129], [-2.526, -6.289, 8.13], [-3.784, -3.361, 8.811], [-3.77, -1.672, 8.81], [-1.271, -3.313, 8.817], [-6.283, -1.722, 8.817], [-1.278, -1.68, 8.824], [-6.275, -3.355, 8.823], [-8.812, -6.294, 8.978], [-6.244, -6.279, 8.986], [-3.828, -6.308, 8.986], [-2.502, -0.229, 10.353], [-5.047, -4.804, 10.352], [-7.591, -3.956, 10.702], [-7.51, -1.082, 10.702], [-5.029, -1.961, 10.698], [-2.516, -3.076, 10.7], [-2.53, -5.878, 10.716], [-7.537, -6.713, 10.717], [-3.737, -1.086, 13.023], [-3.793, -6.784, 13.04], [-6.267, -5.808, 13.036], [-3.805, -3.951, 13.025], [-6.305, -2.976, 13.054], [-1.238, -2.063, 13.057], [-8.811, -4.881, 13.098], [-6.285, -0.158, 13.098], [-5.035, -2.054, 15.442], [-7.537, -3.932, 15.491], [-7.538, -6.767, 15.49], [-2.503, -2.988, 15.444], [-2.518, -5.828, 15.492], [-7.555, -1.109, 15.492], [-5.028, -4.885, 15.454], [-2.511, -0.157, 15.456], [-6.278, -2.991, 17.877], [-8.812, -4.887, 17.878], [-6.278, -0.157, 17.877], [-3.768, -3.934, 17.914], [-3.761, -6.765, 17.927], [-1.258, -2.052, 17.878], [-6.294, -5.831, 17.925], [-3.769, -1.109, 17.914]]}}], "notes_on_the_results": {"notes": ["in 1 of its 4 cells the two crystals have mixed, so the interface isn't abrupt: the barrier there is that of the mixed layer found, and not of the contact's own crystal and face, and the interface energy includes the heat of that reaction, as far as this thin cell and short search let it go"]}, "run_times": ["structure search with the learned potential PET-MAD, 6 runs (162 to 246 atoms): 788 to 1,994 s each on 16 vCPUs (AMD EPYC, Intel Xeon).", "r²SCAN relaxation in our DFT code, 4 runs (187 to 246 atoms): 327 to 524 s each on 16 vCPUs (AMD EPYC, Intel Xeon).", "r²SCAN single point in our DFT code (212 atoms): 704 s on 16 vCPUs (AMD EPYC).", "r²SCAN single point in our DFT code, 3 runs (187 to 246 atoms): 116 to 184 s each on 16 vCPUs (AMD EPYC)."]}